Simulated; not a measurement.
{"material": "amorphous Ta₆₀Nb₃₀Y₁₀ oxide", "nominal_atomic_percent": {"Nb": 8.82, "O": 70.59, "Ta": 17.65, "Y": 2.94}, "how_its_cells_were_made": "The learned potential PET-MAD-S 1.6 cooled 6 melts of about 102 atoms (starting temperature 4300 to 4500 K) at 96 to 99 K/ps, with its pressure corrected to DFT's, to 45% of their starting temperature, and then to 300 K in a few ps. VASP, in r²SCAN+rVV10 without spin, then relaxed each glass's atoms and volume at 0 K. Springs kept the hot anions from pairing. So fast a quench leaves more disorder than a real glass has, and the composition may really crystallise or unmix.", "cell": "Number 3 of 6. One cell's values scatter about the glass's.", "atoms_in_the_cell": {"Nb": 9, "O": 72, "Ta": 18, "Y": 3}, "structure": {"method": "A learned potential's quench, last relaxed in r²SCAN+rVV10 by our DFT code.", "cubic_cell_side_angstrom": 11.274, "positions_angstrom": {"Nb": [[3.36, 10.73, 0.51], [3.45, 7.5, 0.66], [7.59, 2.39, 0.59], [0.67, 5.75, 10.27], [8.69, 4.8, 6.24], [0.85, 7.92, 3.86], [7.75, 10.16, 10.54], [9.26, 9.7, 5.96], [6.42, 7.28, 10.71]], "O": [[0.99, 9.06, 7.3], [8.33, 4.19, 0.71], [6.36, 3.75, 4.92], [7.88, 2.94, 9.92], [5.55, 9.93, 7.77], [11.02, 1.45, 3.41], [0.3, 6.8, 8.71], [8.55, 4.98, 8.12], [3.22, 2.3, 8.55], [2.08, 9.2, 0.14], [9.1, 1.56, 1.35], [10.89, 8.5, 5.15], [10.05, 5.25, 10.33], [6.08, 0.14, 3.71], [5.62, 2.79, 0.35], [2.52, 6.58, 2.0], [8.62, 2.61, 6.94], [11.18, 6.37, 3.46], [0.13, 9.97, 9.86], [0.32, 4.01, 3.04], [0.7, 3.23, 5.85], [10.7, 11.23, 6.99], [6.66, 9.05, 0.62], [6.24, 1.35, 6.06], [4.76, 2.43, 3.38], [4.66, 0.44, 1.64], [4.04, 4.38, 2.33], [4.09, 5.57, 5.85], [2.0, 11.21, 1.84], [0.89, 1.26, 9.04], [2.64, 10.55, 8.52], [9.33, 9.63, 11.22], [5.22, 8.06, 5.55], [0.52, 8.85, 2.34], [10.93, 7.51, 0.26], [3.39, 7.98, 7.6], [1.37, 6.54, 5.79], [7.08, 2.69, 2.39], [2.66, 8.26, 4.41], [8.09, 6.6, 0.02], [1.28, 4.18, 9.47], [7.17, 8.64, 9.53], [4.24, 9.27, 1.47], [5.54, 5.94, 3.77], [8.04, 10.35, 2.45], [4.5, 10.57, 10.3], [7.84, 8.81, 5.16], [9.69, 3.92, 4.85], [3.98, 3.07, 5.78], [5.84, 1.85, 8.38], [7.99, 10.99, 6.62], [6.97, 0.29, 0.45], [10.79, 10.95, 1.52], [6.45, 5.68, 9.69], [4.54, 8.01, 10.09], [10.38, 5.76, 6.25], [2.33, 6.62, 10.65], [8.45, 1.45, 4.14], [3.91, 0.22, 6.25], [9.62, 8.39, 7.31], [0.58, 2.14, 0.2], [0.59, 5.17, 0.87], [6.03, 8.84, 3.28], [2.82, 3.75, 0.38], [3.15, 1.39, 11.22], [2.38, 4.78, 4.08], [9.95, 10.7, 4.49], [5.13, 6.72, 0.84], [8.17, 6.83, 2.91], [8.09, 0.2, 9.19], [2.26, 2.49, 2.44], [7.63, 6.14, 5.6]], "Ta": [[8.19, 4.85, 10.03], [0.44, 4.73, 4.86], [4.14, 9.39, 8.75], [6.08, 10.29, 2.04], [3.54, 7.33, 5.87], [6.86, 7.25, 4.09], [0.75, 10.74, 8.31], [4.51, 4.37, 4.32], [4.15, 2.54, 1.43], [0.01, 9.29, 0.42], [7.49, 1.32, 7.73], [0.83, 1.37, 1.87], [1.98, 4.57, 2.1], [4.35, 1.79, 7.03], [2.0, 2.48, 10.0], [6.6, 2.04, 4.1], [0.03, 7.49, 7.01], [9.39, 0.26, 2.79]], "Y": [[5.86, 10.24, 5.6], [9.7, 5.88, 1.52], [10.33, 1.75, 5.52]]}}, "density": {"method": "The volume that VASP's r²SCAN+rVV10 gave after the learned potential's quench.", "known_error": "It was 4% from the measured density (root mean square) in 45 oxide glasses and dense films.", "g_per_cm3": 6.39}, "thermal_conductivity": {"method": "Calculated by the harmonic theory of Allen and Feldman, in r²SCAN+rVV10 without spin, by our plane-wave PAW DFT code. That relaxed the cell's atoms again at its volume, to 0.003 eV/Å, and found its force constants by perturbation theory, at 500 eV and Γ. They were interpolated to 4×4×4 wavevectors, with the long-ranged forces of the Born charges. A mode's diffusivity sums its couplings to the others by the heat flux, and we gave that sum's delta function a Gaussian's standard deviation of 1.1 meV, which is four spacings of the lower half of the modes. The modes have Bose–Einstein statistics, and the structure is frozen at every temperature. Anharmonicity, the long free paths of sound waves, any electrons' heat and a film's interfaces are left out.", "known_error": "It usually reads low, and it failed its check on films. For about 55 bulk oxide glasses at room temperature, it gave a median 0.8 of the measured value, and 0.65 to 1.1 for eight in ten. About a quarter of those were measured as diffusivities, which we multiplied by our own heat capacities. For 19 oxide and nitride films the median was 0.8 too, but that range was 0.5 to 1.6, and it predicted the changes between one laboratory's films no better than assuming none. In–Zn and In–Ga–Zn oxides read 0.45 to 0.75, and no oxide of Hf or Zr could be checked. Other temperatures are nearly unchecked, and the cold values can be much lower still, as Si₃N₄'s was at 100 K.", "at_300_k_w_per_m_k": 0.737, "along_x_y_and_z_at_300_k_w_per_m_k": [0.754, 0.774, 0.684], "by_temperature_w_per_m_k": {"100 K": 0.369, "150 K": 0.51, "200 K": 0.611, "250 K": 0.684, "300 K": 0.737, "400 K": 0.807, "500 K": 0.847, "600 K": 0.871}}, "dielectric_response": {"method": "Perturbation theory in r²SCAN+rVV10 by our DFT code, on a shifted 2×2×2 mesh, with the ions' part from the harmonic modes at Γ. One soft mode can dominate that part in a cell.", "known_error": "These weren't themselves checked against measurements. In 356 oxide cells both constants were a median 2% above those of a method in VASP, whose static constant erred by about 25% against measured oxides. That one was 1.6 to 1.8 times too high for five of nine films with much La or Zr, and only 0.4 to 0.6 of the four highest measured constants, those of Nb₂O₅, SrTa₂O₆, LaLuO₃ and a bismuth borate.", "electronic_dielectric_constant": 4.44, "static_dielectric_constant": 23.4, "mean_born_charges_e": {"Nb": 6.25, "O": -2.53, "Ta": 6.3, "Y": 4.23}}, "run_times": ["r²SCAN+rVV10 relaxation, perturbation theory with a field and Allen–Feldman sums in our DFT code (102 atoms): 642 s on 16 vCPUs (AMD EPYC)."]}